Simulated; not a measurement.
{"material": "amorphous Si₉₂Zr₈ oxynitride with 84% N", "family": "silicate glasses and oxynitrides", "design": {"base": "Si", "second": "Zr", "second_percent": 8, "third": null, "third_percent": 0, "fourth": null, "fourth_percent": 0, "nitrogen": 84}, "nominal_atomic_percent": {"N": 49.12, "O": 9.36, "Si": 38.2, "Zr": 3.32}, "method": "One cell of this glass, which learned potentials quenched from the melt and DFT then relaxed. One cell's values scatter about the glass's. Springs kept the hot anions from pairing. So fast a quench leaves more disorder than a real glass has, and the composition may really crystallise or unmix. VASP then calculated the cells in r²SCAN+rVV10 at one k-point, without spin. A cell counts as relaxed if no force is over 0.15 eV/Å. A learned potential proposes how the ions follow a strain or a field, and directions in which it slides are pinned. That can leave one cell's modulus a fifth too high. The moduli are Voigt's averages, an upper bound. Neighbours are counted within 1.32 times the cation's usual distance to its three nearest anions, and their means are over the cations. The mean bond length averages each kind of bond's median. The formation energy is from the elements' crystals and molecules, whose runs had their own cutoff and k-meshes, with no correction. The electrons' responses are plain r²SCAN's. The spectrum is of independent electrons on a finer mesh, with the empty bands raised by HSE06's shift. Tauc's line is fitted where α is 30,000 to 200,000 per cm, and no gap is given where it ends well below the cells' lowest transitions. The index is at 633 nm, from ε∞ in a finite field, with that spectrum's dispersion.", "check_against_measurements": {"summary": "Against measurements on dense films and bulk glasses of oxides and oxynitrides, this method's mean error, and its root-mean-square error in a change, were: density 1% low and 5% (45 cases); Young's modulus 18% low and 21% (29 cases); index 1% high and 3% (34 cases); dielectric constant κ 3% low and 37% (76 cases); Tauc gap 13% low and 23% (31 cases, and 1 with no value). Over amorphous materials of all sorts, they were 1% high and 2% for 50 bond lengths, and 1% high and 13% for 53 coordination numbers. No formation energy or thermal conductivity was compared.", "properties": {"density": {"bar": "met", "least_change_taken_as_resolved": "12%"}, "Young's modulus": {"bar": "missed, with an error in a change of 21% (23% among films), against a bar of 11% and 64% for predicting no change", "least_change_taken_as_resolved": "26%"}, "refractive index": {"bar": "missed, with an error in a change of 4.1% among films, against a bar of 3.5% and 19% for predicting no change", "least_change_taken_as_resolved": "7%"}, "dielectric constant κ": {"bar": "missed, with an error in a change of 37% (45% among films), against a bar of 15% and 90% for predicting no change", "least_change_taken_as_resolved": "45%"}, "Tauc gap": {"bar": "missed, with an error in a change of 23%, against a bar of 9% and 39% for predicting no change", "least_change_taken_as_resolved": "26%"}, "mean bond length": {"bar": "missed, with an error in a change of 2.7% among films, against a bar of 2% and 22% for predicting no change", "least_change_taken_as_resolved": "4%"}, "mean coordination number": {"bar": "missed, with an error in a change of 13% (15% among films), against a bar of 10% and 69% for predicting no change", "least_change_taken_as_resolved": "17%"}}}, "atoms_in_the_cell": {"N": 50, "O": 9, "Si": 39, "Zr": 3}, "density_g_per_cm3": 3.254, "youngs_modulus_gpa": 218.483, "mean_coordination": 4.095, "mean_bond_length_angstrom": 1.774, "formation_energy_ev_per_atom": -1.368, "static_dielectric_constant": 9.093, "refractive_index": 2.055, "tauc_gap_ev": 3.284, "bulk_modulus_gpa": 153.176, "shear_modulus_gpa": 86.543, "electronic_dielectric_constant": 4.082, "hse06_gap_between_levels_at_gamma_ev": 3.735, "failures": [], "structure_from_the_learned_potential": {"cubic_cell_side_angstrom": 10.418, "positions_angstrom": {"N": [[4.99, 9.011, 4.204], [6.674, 6.081, 0.015], [9.673, 3.9, 5.999], [3.038, 0.56, 4.668], [6.277, 2.562, 2.455], [1.385, 7.921, 0.624], [8.519, 8.202, 7.496], [7.668, 6.352, 5.575], [5.993, 1.128, 4.55], [2.491, 5.975, 2.185], [3.474, 5.704, 7.217], [5.561, 1.109, 9.348], [8.282, 0.231, 8.388], [6.794, 6.905, 3.115], [9.069, 8.641, 4.782], [4.459, 6.661, 9.638], [4.535, 4.414, 0.977], [10.316, 5.037, 3.165], [3.238, 9.716, 10.139], [6.958, 9.955, 2.612], [0.414, 10.141, 4.018], [4.375, 0.602, 2.108], [7.955, 0.832, 0.45], [3.506, 2.978, 3.173], [8.309, 5.38, 8.119], [0.013, 6.671, 6.44], [6.008, 4.631, 6.318], [0.331, 9.477, 6.873], [8.596, 4.18, 0.525], [10.411, 2.373, 10.357], [1.635, 1.203, 2.075], [2.46, 5.303, 4.746], [5.195, 3.933, 8.699], [5.186, 8.377, 1.345], [9.446, 6.522, 0.17], [3.555, 0.632, 7.506], [0.211, 2.493, 4.205], [6.533, 8.885, 9.429], [8.051, 4.05, 3.723], [2.303, 5.352, 9.848], [3.79, 3.107, 6.011], [2.079, 7.789, 8.3], [5.223, 4.59, 3.879], [9.386, 8.894, 1.828], [0.819, 7.426, 3.33], [9.072, 1.027, 5.924], [0.025, 9.215, 9.56], [2.553, 8.065, 5.569], [2.894, 8.929, 2.655], [6.554, 9.803, 6.609]], "O": [[9.251, 1.151, 2.476], [6.134, 7.067, 7.587], [0.397, 4.55, 8.282], [7.691, 2.739, 9.192], [2.771, 1.819, 9.956], [4.834, 6.744, 5.134], [6.719, 2.107, 7.009], [1.819, 3.65, 1.133], [1.325, 1.886, 6.562]], "Si": [[6.073, 8.437, 2.847], [8.202, 5.577, 9.861], [9.661, 3.921, 4.226], [2.892, 4.914, 0.937], [2.013, 7.615, 2.116], [3.101, 1.328, 3.041], [3.9, 9.544, 1.362], [4.508, 4.309, 7.112], [4.993, 3.604, 2.408], [5.24, 5.14, 10.009], [10.101, 8.09, 0.436], [0.301, 1.178, 3.149], [1.791, 8.816, 9.664], [8.701, 2.427, 0.055], [2.929, 1.49, 6.256], [8.404, 10.345, 1.809], [3.334, 6.505, 5.679], [7.0, 0.14, 9.627], [1.252, 7.993, 6.787], [3.231, 9.216, 4.353], [5.713, 7.624, 10.306], [6.205, 2.525, 8.61], [5.661, 10.113, 5.254], [7.675, 0.748, 6.908], [9.535, 9.433, 8.16], [7.022, 5.776, 7.041], [1.538, 2.073, 0.583], [9.933, 10.0, 5.452], [9.849, 5.154, 7.174], [1.356, 5.792, 3.49], [8.912, 7.447, 5.97], [3.588, 4.001, 4.518], [6.184, 6.06, 4.518], [6.877, 8.5, 7.767], [3.017, 6.4, 8.736], [10.114, 8.662, 3.404], [5.931, 0.962, 2.805], [3.766, 0.72, 9.144], [10.348, 2.303, 5.887]], "Zr": [[6.575, 3.111, 4.807], [0.357, 4.562, 10.223], [8.365, 5.478, 2.291]]}}, "structure_relaxed_by_dft": {"cubic_cell_side_angstrom": 10.414, "positions_angstrom": {"N": [[4.987, 9.018, 4.209], [6.678, 6.086, 0.031], [9.678, 3.903, 5.998], [3.036, 0.563, 4.663], [6.298, 2.557, 2.446], [1.389, 7.923, 0.625], [8.506, 8.21, 7.483], [7.654, 6.349, 5.569], [5.995, 1.13, 4.552], [2.49, 5.967, 2.181], [3.464, 5.702, 7.213], [5.551, 1.106, 9.337], [8.281, 0.237, 8.379], [6.783, 6.893, 3.111], [9.072, 8.627, 4.781], [4.46, 6.662, 9.637], [4.553, 4.409, 0.979], [10.302, 5.032, 3.148], [3.238, 9.714, 10.131], [6.963, 9.945, 2.614], [0.417, 10.136, 4.014], [4.381, 0.611, 2.104], [7.96, 0.831, 0.448], [3.517, 2.974, 3.166], [8.298, 5.39, 8.113], [0.007, 6.666, 6.454], [5.988, 4.643, 6.306], [0.331, 9.475, 6.87], [8.593, 4.173, 0.515], [10.408, 2.384, 10.359], [1.636, 1.199, 2.065], [2.456, 5.294, 4.74], [5.192, 3.934, 8.694], [5.183, 8.38, 1.348], [9.453, 6.5, 0.2], [3.552, 0.616, 7.493], [0.218, 2.492, 4.208], [6.536, 8.881, 9.43], [8.044, 4.059, 3.723], [2.316, 5.335, 9.84], [3.793, 3.1, 6.007], [2.077, 7.785, 8.298], [5.225, 4.587, 3.875], [9.388, 8.893, 1.822], [0.819, 7.418, 3.322], [9.069, 1.026, 5.919], [0.022, 9.193, 9.547], [2.541, 8.064, 5.566], [2.895, 8.925, 2.65], [6.538, 9.809, 6.62]], "O": [[9.249, 1.152, 2.481], [6.12, 7.069, 7.576], [0.378, 4.548, 8.308], [7.679, 2.733, 9.188], [2.779, 1.823, 9.938], [4.814, 6.742, 5.121], [6.713, 2.115, 7.002], [1.837, 3.642, 1.133], [1.324, 1.881, 6.566]], "Si": [[6.068, 8.435, 2.855], [8.201, 5.574, 9.852], [9.663, 3.919, 4.222], [2.913, 4.91, 0.938], [2.018, 7.608, 2.115], [3.103, 1.327, 3.03], [3.901, 9.55, 1.362], [4.499, 4.307, 7.112], [5.009, 3.596, 2.408], [5.243, 5.14, 10.007], [10.104, 8.08, 0.44], [0.307, 1.178, 3.148], [1.789, 8.815, 9.658], [8.696, 2.429, 0.053], [2.927, 1.491, 6.249], [8.401, 10.342, 1.81], [3.32, 6.506, 5.675], [7.0, 0.144, 9.619], [1.24, 7.986, 6.789], [3.221, 9.208, 4.347], [5.711, 7.625, 10.31], [6.197, 2.525, 8.605], [5.629, 10.123, 5.274], [7.669, 0.748, 6.897], [9.528, 9.434, 8.15], [7.007, 5.774, 7.035], [1.545, 2.068, 0.574], [9.927, 9.99, 5.446], [9.837, 5.152, 7.185], [1.351, 5.782, 3.486], [8.901, 7.437, 5.97], [3.589, 3.998, 4.509], [6.17, 6.053, 4.518], [6.863, 8.501, 7.762], [3.019, 6.4, 8.73], [10.112, 8.656, 3.401], [5.939, 0.958, 2.805], [3.772, 0.714, 9.135], [10.342, 2.305, 5.892]], "Zr": [[6.581, 3.108, 4.817], [0.378, 4.569, 10.248], [8.337, 5.469, 2.282]]}}, "run_times": ["melt and quench on the learned potential PET-MAD-S 1.6 (with VASP's single points, to correct its pressure), 6 runs (99 to 101 atoms): 9,169 to 11,267 s each on 4 vCPUs (AMD EPYC).", "r²SCAN+rVV10 relaxation in VASP, 6 runs (99 to 101 atoms): 222 to 567 s each on 16 vCPUs (AMD EPYC).", "r²SCAN response to a field in VASP, 4 runs (99 to 101 atoms): 725 to 1,241 s each on 16 vCPUs (AMD EPYC, Intel Xeon).", "r²SCAN+rVV10 force constants in VASP, 4 runs (99 to 101 atoms): 510 to 806 s each on 16 vCPUs (AMD EPYC).", "r²SCAN+rVV10 elastic constants in VASP, 6 runs (99 to 101 atoms): 475 to 3,313 s each on 16 vCPUs (AMD EPYC, Intel Xeon).", "HSE06 levels in VASP, 4 runs (99 to 101 atoms): 105 to 266 s each on 16 vCPUs (AMD EPYC).", "r²SCAN optical spectrum in VASP, 4 runs (99 to 101 atoms): 346 to 780 s each on 16 vCPUs (AMD EPYC, Intel Xeon)."]}